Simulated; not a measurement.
{"formula": "Pb2MnV2O8(OH)", "space_group": "P2_1/m", "property": "magnetocrystalline anisotropy and orbital moments", "method": {"name": "r²SCAN with spin–orbit coupling, in the projected form, by second variation, without the spins' canting", "program": "dft", "known_error": "Our tests hardly cover such a crystal, and so don't give its error. r²SCAN has no unique form for spins that can tilt. On 60 random magnets with small cells, in the DFT code but with older PAW data and coarser k-meshes, the spin–orbit part in its multicollinear form, which we trust less, differed from the projected form's by a median of 21%, and had the other sign for 6."}, "notes": ["These values belong to the calculated collinear order, which may well not be the real one, and another order would have others.", "The anisotropy field is 2K/M, the magnetic hardness is √(K/μ₀M²), and the bound on the energy product is for a coercivity as large as that field.", "With so heavy an element, second variation can be a third off a self-consistent result.", "The anisotropy is for 0 K, and includes the dipolar energy. We haven't tested the orbital moments against measurements.", "An element's sites are numbered as they come in the structure.", "The remaining notes are on the crystal's structure and ground state.", "In our tests on oxides, the gap in r²SCAN with a U missed measured ones by 0.5 eV on average, and was about as often too wide as too narrow.", "r²SCAN+U can choose the wrong magnetic order, or give one to a crystal that really has none."], "caution": "Some of these results are doubtful; see the notes after them.", "structure": {"cell": {"a": 7.692, "b": 6.221, "c": 8.684, "beta": 110.64}, "sites": [["Pb", "2e", 0.2791, 0.25, 0.7498], ["Pb", "2e", 0.6646, 0.25, 0.577], ["Mn", "2a", 0, 0, 0], ["V", "2e", 0.0357, 0.25, 0.3356], ["V", "2e", 0.4488, 0.25, 0.1736], ["O", "2e", 0.2123, 0.25, 0.0661], ["O", "2e", 0.263, 0.25, 0.4536], ["O", "2e", 0.5523, 0.25, 0.0321], ["O", "2e", 0.8348, 0.25, 0.9248], ["O", "2e", 0.916, 0.25, 0.4622], ["O", "4f", 0.0187, 0.5178, 0.7872], ["O", "4f", 0.4835, 0.5289, 0.6984], ["H", "2e", 0.7349, 0.25, 0.9731]], "relaxed_in": "r²SCAN+U (U = 1.7 eV on Mn and 1 eV on V)", "starting_structure": "a measured one from the Crystallography Open Database"}, "values": {"anisotropy_constant_MJ_per_m3": 0.067, "anisotropy_energy_meV_per_magnetic_atom": 0.081, "easy_axis": "[1 0 0.31]", "hard_axis": "c", "direction_is_clear_of_the_known_error": null, "anisotropy_field_T": 0.7, "magnetic_hardness_parameter": 1.21, "bound_on_the_energy_product_kJ_per_m3": 11, "spin_magnetisation_T": 0.24, "orbital_moments_μB": {"spins along [1 0 0.31]": {"Mn": -0.016}, "spins along b": {"Mn": -0.011}}}, "ground_state": {"method": "r²SCAN+U", "program": "dft", "energy_above_hull_meV_per_atom": 0, "magnetic_order": "ferromagnetic", "kind_of_order_is_decided_in_this_method": false}, "notes_on_the_results": {"notes": ["These values may be far off, even in sign, since it is an insulator whose Mn has 4 of one spin's d orbitals, and none of the other's, over 80% full.", "Spin–orbit coupling is added to the collinear state by second variation. In r²SCAN the spin moments within atomic spheres are Mn 3.26, V1 0.03, V2 0.05, O1 0.07 μB. This calculation leaves out the U, so its moments and gap differ from the ground state's. Without spin–orbit coupling, and on a rough k-mesh, the gap is about 0.9 eV.", "The easiest direction comes out as [1 0 0.31]. Spins along b cost 0.081 meV per magnetic atom more, and along c, the hardest, 0.455. The barrier between the first two is K = 0.067 MJ/m³. In our tests on insulators semilocal functionals have missed by as much as this K, so which direction is easiest is in some doubt.", "In meV per magnetic atom, the energy along b less that along [1 0 0.31] is made of +0.159 from spin–orbit coupling in second variation and −0.077 from the dipolar fields between the atoms (without a sample's shape). Half the change in each element's spin–orbit energy is Pb −0.003, Mn +0.153, V +0.012, O −0.003, H +0.000. That splits what two elements cause together equally between them, and would add up to the first part if second order were exact.", "Orbital moments are means over a site's atoms, projected on orthogonalised (Löwdin) atomic orbitals, in second variation, and positive where parallel to the atom's spin.", "The dipolar part is summed over the spin density of the run without spin–orbit coupling. It leaves out each atom's field on itself, taking an atom to be all the points that lie nearest to it. With touching spheres as the atoms, it would be −0.069 meV per magnetic atom, in place of −0.077.", "In its projected form, r²SCAN sees the spin density only along the direction that is being tested, so a tilt of the spins away from that direction has no exchange field. Symmetry lets the spins cant when they lie along some of these directions. The projected form leaves out the energy of that canting, which can exceed the whole anisotropy, and reverse its sign. Second variation in the multicollinear form, which includes canting but can also give an ion a false anisotropy, above all one of spin ½, would make the whole energy along b less that along [1 0 0.31] +0.092 meV per magnetic atom, in place of +0.081.", "The finest k-mesh has 384 points, with a smearing of 0.05 eV. The directions are compared by their free energies at that smearing. The PAW data and the cutoff, of 594 eV, are the defaults of the DFT code.", "The remaining notes are on the crystal's structure and ground state.", "The magnetic order is undecided, since the lowest states are too close to rank with confidence."]}, "run_times": {"this_property": ["r²SCAN single point, 2 runs (30 atoms, spin-polarised): 19 s (24 k-points) and 27 s (48 k-points) on 8 vCPUs (Intel Xeon).", "NumPy and SciPy, dipolar sum over the spin density: 24 s on 8 vCPUs (Intel Xeon).", "r²SCAN single point with force-theorem magnetic anisotropy, continued from the converged state, 3 runs (30 atoms, 48 k-points, spin-polarised): from 77 s to 6.1 min (384-point k-mesh for the non-self-consistent bands) on 8 vCPUs (Intel Xeon), summing to 13 min.", "Together these used 1.8 vCPU-hours."]}}